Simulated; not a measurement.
{"formula": "LaZn5", "space_group": "P6/mmm", "property": "surface energy and work function", "of": {"face": "(1 0 -1 1)", "terminations": ["half a plane of Zn, with Zn at 0.52 Å and Zn at 1.04 Å beneath it as cut", "half a plane of Zn, with LaZn2 at 1.04 Å beneath it as cut"]}, "method": {"name": "r²SCAN on a slab", "program": "dft", "known_error": "In our r²SCAN tests, work functions were 0.2 eV too low on average and up to 0.7 (37 faces of 16 crystals), and five elements' mean surface energies within 21% of measurement; compounds' are untested."}, "notes": ["The surface stress is rough: in our test on one face of a metal, it went from 0.8 to 1.9 N/m with the mesh and the thickness.", "The cut leaves half of one plane on each side, and a face that ends in a whole plane can have very different values.", "The cut breaks 27.8 Zn–Zn (2.62 to 3.13 Å) and 24.9 La–Zn (3.13 to 3.43 Å) bonds per nm², for the two new faces together.", "The slab's two sides differ, so its energy and stress are their means, and any pair of numbers is in the order of the terminations.", "The slab is bare and stoichiometric. A learned potential (PET-OMat) chose its cut and starting positions, from which r²SCAN relaxed it, with its middle held. A reconstruction may have been missed, and no other thickness was tried."], "caution": "The crystal's structure or ground state is in some doubt; see the notes after the results.", "structure": {"cell": {"a": 5.423, "c": 4.205}, "sites": [["La", "1a", 0, 0, 0], ["Zn", "2c", "1/3", "2/3", 0], ["Zn", "3g", 0.5, 0, 0.5]], "relaxed_in": "r²SCAN", "starting_structure": "a measured one from the Crystallography Open Database", "slab": {"atoms": 60, "thickness_A": 15.7, "surface_cell": {"a": 6.86, "b": 10.29, "gamma": 75.5}}}, "values": {"mean_surface_energy_J_per_m2": 1.2, "work_function_eV": [4.16, 3.49], "mean_tensile_surface_stress_averaged_over_directions_N_per_m": 1.3, "outer_atoms_move_out_from_slab_middle_A": [{"Zn": -0.2}, {"Zn": -0.24}]}, "ground_state": {"method": "r²SCAN", "program": "dft", "energy_above_hull_meV_per_atom": 1, "magnetic_order": "none"}, "notes_on_the_results": {"notes": ["Another cut of this face gives 1.21 J/m², as the mean of its two sides.", "Another cut of this face gives 1.21 J/m².", "The remaining notes are on the crystal's structure and ground state.", "Learned potentials relaxed some other structures of this formula and put them higher, and DFT didn't calculate them, so one may still be lower."]}, "run_times": {"this_property": ["The learned potential PET-OMat, first guess at the structure, which DFT may not use (6 atoms): 7 s on 4 vCPUs (AMD EPYC).", "The learned potential PET-OMat, screening and relaxations of candidate slabs, 3 runs (at most 112 atoms): from 48 s (1 face) to 3.2 min (12 faces) on 16 vCPUs (AMD EPYC), summing to 4.9 min.", "r²SCAN relaxation in a fixed cell, 6 runs (cell with vacuum): from 23 s (24 atoms, 49 k-points, 4 steps) to 3.4 min (60 atoms, 24 k-points, 5 steps) on 16 vCPUs (AMD EPYC), summing to 8.7 min.", "r²SCAN single point, 8 runs: from 17 s (24 atoms, 100 k-points, cell with vacuum) to 8.9 min (60 atoms, 48 k-points, cell with vacuum) on 16 vCPUs (AMD EPYC), summing to 17 min.", "r²SCAN single point, 3 runs (6 atoms): from 15 s (1,600 k-points) to 45 s (2,100 k-points) on 4 vCPUs (AMD EPYC), summing to 93 s.", "Together these used 8.2 vCPU-hours.", "These runs were for 6 cuts of its faces together."]}}